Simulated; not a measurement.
{"formula": "Y3TcO7", "space_group": "C222_1", "property": "altermagnetism and spin splitting", "method": {"name": "r²SCAN", "program": "dft", "known_error": "Its classing of a given order agreed with a second analysis for all 137 antiferromagnets in our tests, and r²SCAN overstated the largest splitting by 40% in the one metal that we set against photoemission (Yang et al., arXiv:2405.12575)."}, "notes": ["The remaining notes are on the crystal's structure and ground state.", "r²SCAN can choose the wrong magnetic order, or give one to a crystal that really has none."], "caution": "The crystal's structure or ground state is in some doubt; see the notes after the results.", "structure": {"cell": {"a": 7.49, "b": 10.434, "c": 7.386}, "sites": [["Y", "4a", 0.0427, 0, 0], ["Y", "8c", 0.2312, 0.269, 0.7583], ["Tc", "4a", 0.503, 0, 0], ["O", "4b", 0, 0.1297, 0.25], ["O", "4b", 0, 0.5714, 0.25], ["O", "4b", 0, 0.8624, 0.25], ["O", "8c", 0.1706, 0.3704, 0.0412], ["O", "8c", 0.2034, 0.3776, 0.4766]], "relaxed_in": "r²SCAN", "starting_structure": "a calculated one from the Alexandria database"}, "values": {"is_altermagnet": true, "largest_spin_moment_within_a_sphere_μB": 1.02, "wave_type": "d", "mean_splitting_in_the_top_1_eV_of_filled_states_eV": 0.015, "mean_splitting_in_the_bottom_1_eV_of_empty_states_eV": 0.002, "largest_splitting_in_those_filled_states_eV": 0.101, "is_clearly_below_other_sorts_of_order": true, "best_other_order_less_best_altermagnet_meV_per_magnetic_atom": 1.2}, "ground_state": {"method": "r²SCAN", "program": "dft", "energy_above_hull_meV_per_atom": 12, "magnetic_order": "antiferromagnetic"}, "notes_on_the_results": {"notes": ["In the calculated order, spins are opposed in all of the Tc–Tc pairs at 3.69 Å. The real crystal's pattern can be another.", "It is an altermagnet, of d-wave type. No translation or inversion takes one spin's atoms to the other's, but a twofold rotation does. So the two spins' bands are split, with a sign that changes across two surfaces through Γ. Of the orders that were searched, the best that isn't an altermagnet lies 1.2 meV per Tc higher. That compares the best order of each sort on the structure and k-points of the search's rougher runs, and so leaves out what each gains by relaxing. An order that alternates from cell to cell is no altermagnet. For each of the 5 distinct ways to double the cell, the one that is most like this order was also run, with no atom moved from this order's own relaxed structure. The lowest of those, which alternates across the (110) planes, lies 1.2 meV per Tc higher. The energy that is given for the best other order counts the lowest of the doubled cells too.", "The splittings leave out spin–orbit coupling, and are between each band and the same band of the other spin at its k-point. A mean splitting is over a mesh of 251 k-points that is skewed to keep off the planes where symmetry allows no splitting. The largest splitting found in the top 1 eV of the filled states is 0.10 eV, between −0.16 and −0.06 eV from the valence top, at a point near k = (0, 0.57, 0.25). Bands are paired in order of energy, which understates a splitting where they cross. Here k is in the reciprocal axes of the conventional cell.", "The remaining notes are on the crystal's structure and ground state.", "Without a U, the gap in r²SCAN of a compound with moments on an open d shell can be several times too narrow."]}, "run_times": {"this_property": ["r²SCAN single point with band energies (22 atoms, 128 k-points, bands at 125 k-points, spin-polarised): 74 s on 16 vCPUs (Intel Xeon).", "r²SCAN single point, 6 runs (spin-polarised): from 21 s (22 atoms, 64 k-points) to 60 s (44 atoms, 32 k-points) on 16 vCPUs (Intel Xeon), summing to 4.3 min.", "Together these used 88 vCPU-minutes."]}}